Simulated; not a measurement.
{"formula": "Ba2AlTeO6", "space_group": "R-3m", "property": "band gap under pressure", "method": {"name": "r²SCAN, from cells of slightly less and more volume with the shape and atoms relaxed, at 0 K", "program": "dft", "known_error": "In our tests of r²SCAN on nine mostly stiff crystals without moments, the gap's dE/d ln V was on average 1.0 eV from the measured one and its dE/dP 7 meV per GPa, though a soft crystal's error per GPa can be many times that."}, "notes": ["The slopes leave out spin–orbit coupling, which can change them.", "The remaining notes are on the crystal's structure and ground state.", "The gap in r²SCAN is typically 20 to 30% too narrow, by our tests."], "caution": "Some of these results are doubtful; see the notes after them.", "values": {"gap_slope_with_pressure_meV_per_GPa": -33.5, "gap_slope_with_log_volume_eV": 4.06, "least_direct_gap_slope_with_log_volume_eV": 3.4, "hydrostatic_bulk_modulus_GPa": 121}, "structure": {"cell": {"a": 5.839, "c": 28.908}, "sites": [["Ba", "6c", 0, 0, 0.1246], ["Ba", "6c", 0, 0, 0.2854], ["Al", "6c", 0, 0, 0.4056], ["Te", "3a", 0, 0, 0], ["Te", "3b", 0, 0, 0.5], ["O", "18h", 0.1479, 0.8521, 0.4583], ["O", "18h", 0.16, 0.84, 0.6227]], "relaxed_in": "r²SCAN", "starting_structure": "a calculated one from the Alexandria database"}, "ground_state": {"method": "r²SCAN", "program": "dft", "energy_above_hull_meV_per_atom": 102, "band_gap_eV": 2.76, "band_gap_with_spin_orbit_eV": 2.76, "magnetic_order": "none"}, "notes_on_the_results": {"notes": ["With 2% less and more volume (steps of 0.02 in ln V), and the shape and atoms relaxed, the pressure changes by +2.53 and −2.31 GPa, which is a bulk modulus of 121 GPa. Each 1% of volume changes a by 0.36% and c by 0.28%.", "The r²SCAN gap changes by −82 meV when squeezed and by +80 meV when stretched, so dE/d ln V is 4.06 eV and dE/dP is −33.5 meV per GPa.", "The least direct gap changes by −72 meV when squeezed and by +64 meV when stretched, so its dE/d ln V is 3.40 eV and its dE/dP is −28.0 meV per GPa.", "Its elastic constants didn't settle whether the structure is mechanically stable, and these results are for it with its symmetry kept."]}, "run_times": {"this_property": ["r²SCAN relaxation in a fixed cell, 5 runs (20 atoms, 196 k-points): from 13 s (3 steps) to 55 s (6 steps) on 16 vCPUs, summing to 2.2 min.", "r²SCAN single point with band energies, 3 runs (20 atoms, 32 k-points, bands at 22 k-points): 18 to 19 s each on 4 vCPUs (Intel Xeon), summing to 56 s.", "Together these used 39 vCPU-minutes."]}}